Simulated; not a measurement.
{"formula": "MnCoAl5", "space_group": "P4/mmm", "property": "optical response and colour of a metal", "method": {"name": "r²SCAN", "program": "dft", "known_error": "In our tests on 21 metals, its reflectance near 633 nm missed the measured one by 4 percentage points in the median, but by 19 to 28 in copper, TiN and AuAl₂, and in an earlier test by 38 in VN."}, "notes": ["The spectrum is that of independent particles, without local fields or spin–orbit coupling. The free electrons' damping isn't calculated, but taken as 0.1 eV. The transitions between bands are smeared by 0.1 eV, and their lifetimes, which would smooth peaks and dips, are left out.", "A reflectance is a flat surface's at normal incidence, and the colour is that of its mirror reflection in daylight. They and ε are means over polarisations. The film is free-standing and has that mean ε, and the sunlight is AM1.5G. The sphere is far smaller than the wavelength, and a value for a range is a mean over photon energy.", "These are the figures of the magnetic order that is given, and can change much with that order. The plasma energy and colour can be far off if the moments are false.", "The lowest plasmon is taken as the first energy at which ε₁ rises through zero with an ε₂ under 2, or under 5 if that zero is sharp. The strongest peak of energy loss can lie far higher. Over 8 eV ε₁ often grazes zero, so the plasmon can be many eV wide, and another zero could have counted. Its energy hasn't been tested against measurement.", "The remaining notes are on the crystal's structure and ground state.", "r²SCAN puts the magnetic metals Cr, Fe and Co too low in energy beside many of their compounds, so one that has been made can seem unstable, most of all where that element is among its competing phases.", "r²SCAN can give a metal moments that are too large, or that the real one lacks, and can choose the wrong order."], "caution": "The crystal's structure or ground state is in some doubt; see the notes after the results.", "structure": {"cell": {"a": 4.019, "c": 6.384}, "sites": [["Mn", "1a", 0, 0, 0], ["Co", "1b", 0, 0, 0.5], ["Al", "1c", 0.5, 0.5, 0], ["Al", "4i", 0, 0.5, 0.295]], "relaxed_in": "r²SCAN", "starting_structure": "a calculated one from the Alexandria database"}, "values": {"unscreened_plasma_energy_of_free_electrons_eV": 5.16, "least_unscreened_plasma_energy_over_polarisations_eV": 4.97, "polarisation_of_plasmon_and_onset": "none, as they are those of the mean ε", "lowest_plasmon_eV": 17.2, "interband_onset_eV": null, "reflectance_percent": {"450 nm": 50, "550 nm": 50, "633 nm": 55, "650 nm": 56}, "permittivity_at_633_nm": {"ε1": -0.6, "ε2": 21}, "interband_ε2": {"0.5 eV": 30, "0.75 eV": 21, "1 eV": 26, "1.25 eV": 23, "1.5 eV": 23, "2 eV": 20, "3 eV": 17, "5 eV": 12}, "plasmonic_quality_−ε1/ε2_at_633_nm": 0.03, "colour_CIELAB": {"L*": 77, "a*": 3, "b*": 1, "C*": 3}, "sunlight_absorbed_by_an_opaque_piece_percent": 43, "daylight_through_a_10_nm_film_percent": 24, "width_of_hyperbolic_range_eV": 0.0, "absorption_of_a_small_sphere_in_water_um2_per_um3": {"400 to 700 nm": 14, "700 to 1350 nm": 5.5}, "mean_interband_ε2_from_800_to_2500_nm": 24}, "ground_state": {"method": "r²SCAN", "program": "dft", "energy_above_hull_meV_per_atom": 47, "magnetic_order": "ferromagnetic", "kind_of_order_is_decided_in_this_method": false}, "notes_on_the_results": {"notes": ["The free electrons' plasma energy is 5.16 eV (5.3 across c and 5.0 along c). The mean ε₁ first rises through zero at 1.31 eV, but with an ε₂ of 23 that is too damped to count as a plasmon. The lowest zero that is sharp, or has little loss, is the plasmon at 17.20 eV.", "The mean ε₂ of the transitions between bands is already over 1 at 0.3 eV, the lowest energy that is looked at, so no onset is given. A clear window, in which it stays under 1 just above the plasmon, is looked for only where the plasmon lies under 5 eV.", "At 633 nm, by axis, ε is 0.65 + 23i across c and −3.1 + 19i along c.", "The absorption of a small sphere of it in water has no strong, clear peak between 0.5 and 5 eV, but rises to 42 μm² per μm³ by 5 eV. The sphere's plasmon needs ε₁ near −3.5 and a small ε₂.", "From 1.29 eV to 2.14 eV, ε₁ is negative for one polarisation and positive for another, and that is the widest of several such stretches. But to count as hyperbolic it has to be larger in size than ε₂ in both, and no such range is 0.05 eV wide. Within that stretch it comes nearest at 1.76 eV, where ε is 3.2 + 26i across c and −2.8 + 24i along c.", "The remaining notes are on the crystal's structure and ground state.", "The magnetic order is undecided, since the lowest states are too close to rank with confidence."]}, "run_times": {"this_property": ["r²SCAN single point with independent-particle optics (7 atoms, 864 k-points, 43 empty bands, spin-polarised): 8.4 min on 4 vCPUs (AMD EPYC)."]}}